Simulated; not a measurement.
{"formula": "Sr2MnPt4Si3", "space_group": "P-4m2", "property": "magnetic ground state among collinear orders", "method": {"name": "r²SCAN", "program": "dft", "known_error": "On metals of V to Ni other than oxides and halides in our tests, it told rightly whether a magnet has a net moment or is an antiferromagnet in 82 of 96, made strong magnets' net moments 14% too large on average, and gave moments to 13 of 22 that have no magnetic order. Its competing phases and elements may have used any of our builds. Put on one zero, their energies agreed within 0.13 meV per atom in nine of ten, but about one magnetic run in fifty ended in another state."}, "notes": ["The moments are spins alone, and a site's is that within a sphere whose radius is about 0.4 of its atom's shortest bond.", "The values with spin–orbit coupling rest on a further run, with no atom moved and the spins started along c. All the others leave it out.", "Plain r²SCAN's moments in the antiferromagnetic metals that we tested were about right where the measured ones are large, but 1 to 2 μB too high where those are about 2 μB or less. Plain r²SCAN also gives moments, small or large, to many metals that have no magnetic order."], "caution": "Some of these results are doubtful; see the notes after them.", "structure": {"cell": {"a": 4.327, "c": 9.981}, "sites": [["Sr", "2g", 0, 0.5, 0.2504], ["Mn", "1a", 0, 0, 0], ["Pt", "1c", 0.5, 0.5, 0.5], ["Pt", "1d", 0, 0, 0.5], ["Pt", "2g", 0, 0.5, 0.8666], ["Si", "1b", 0.5, 0.5, 0], ["Si", "2g", 0, 0.5, 0.6232]], "relaxed_in": "r²SCAN", "starting_structure": "a calculated one from the Alexandria database"}, "values": {"magnetic_order": "antiferromagnetic", "kind_of_order_is_decided_in_this_method": true, "net_moment_μB_per_formula_unit": 0.0, "site_moments_μB": {"Mn": [3.89, -3.89]}, "with_spin_orbit": {"sizes_of_spin_moments_μB": {"Mn": 3.88}}, "without_it_on_the_same_k_points": {"sizes_of_spin_moments_μB": {"Mn": 3.9}}, "list_of_orders": [{"order": "the ground state's order (spins opposed in all of the Mn–Mn pairs at 4.30 Å and all at 10.13 Å)", "energy_meV_per_magnetic_atom": -151}, {"order": "spins opposed in all of the Mn–Mn pairs at 4.30 Å and none at 10.13 Å", "energy_meV_per_magnetic_atom": -84}, {"order": "spins opposed in half of the Mn–Mn pairs at 4.30 Å and none at 10.13 Å", "energy_meV_per_magnetic_atom": -41}, {"order": "spins opposed in half of the Mn–Mn pairs at 4.30 Å and all at 10.13 Å", "energy_meV_per_magnetic_atom": -20}, {"order": "parallel spins", "energy_meV_per_magnetic_atom": 0}]}, "ground_state": {"method": "r²SCAN", "program": "dft", "energy_above_hull_meV_per_atom": 46}, "notes_on_the_results": {"notes": ["By their coarse meshes of k-points, the list's energies can be several meV off.", "Spins are opposed in all of the Mn–Mn pairs at 4.33 Å and in none at 6.12 Å. The spins form alternating (111) layers, 2.9 Å apart.", "This is the lowest state found from six collinear starts. The list's distances and energies, per Mn, are from rougher runs with fewer k-points, on the structure relaxed from parallel spins. With the two compared states relaxed and with the full k-points, this state lies 171 meV per Mn below parallel spins. The list leaves out further states, from +2.6 up."]}}